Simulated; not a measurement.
{"formula": "Mg2SbN3", "space_group": "Cmc2_1", "property": "Seebeck coefficient against doping and temperature", "of": {"carriers": "holes"}, "method": {"name": "Boltzmann equation at a constant relaxation time, on r²SCAN's bands with spin–orbit coupling", "program": "The DFT code and BoltzTraP2 26.3.1"}, "notes": ["BoltzTraP2 interpolated the bands from 138 k-points that symmetry leaves distinct, and misses further points near the edges by about 1 meV.", "Each mass is that of one parabolic band with as many holes and the same conductivity or Seebeck coefficient.", "The values without an axis are for grains of all orientations side by side.", "While one sign of carrier conducts, the coefficient depends on how the relaxation time changes with energy, and not on its length. The second set of values has scattering in proportion to the density of states, which in doped crystals missed measurements by more, nearly always falling short, and sometimes had the wrong sign.", "Doping only moves the Fermi level in the static crystal's bands, which is crude at 10²¹ per cm³. Phonon drag and polarons are left out, and whether the crystal can be so doped or so heated isn't calculated.", "The remaining notes are on the crystal's structure and ground state.", "The gap in r²SCAN is typically 20 to 30% too narrow, by our tests."], "caution": "Some of these results are doubtful; see the notes after them.", "structure": {"cell": {"a": 10.257, "b": 5.897, "c": 5.357}, "sites": [["Mg", "8b", 0.1703, 0.1622, 0], ["Sb", "4a", 0, 0.3244, 0.4942], ["N", "4a", 0, 0.347, 0.8752], ["N", "8b", 0.1606, 0.1745, 0.3893]], "relaxed_in": "r²SCAN", "starting_structure": "a calculated one from the Materials Project"}, "values": {"net_doping_per_cm3": [1e+18, 1e+19, 1e+20, 1e+21], "seebeck_coefficient_microvolt_per_K": {"300 K": [572, 376, 191, 87], "600 K": [716, 518, 326, 168], "900 K": [801, 603, 407, 225]}, "seebeck_coefficient_with_scattering_by_density_of_states_microvolt_per_K": {"300 K": [506, 310, 126, -15], "600 K": [618, 420, 225, 53], "900 K": [695, 497, 300, 115]}, "seebeck_coefficient_by_axis_microvolt_per_K": {"a": {"300 K": [607, 410, 225, 126], "600 K": [772, 574, 381, 216], "900 K": [848, 650, 453, 265]}, "b": {"300 K": [617, 420, 232, 105], "600 K": [752, 554, 360, 190], "900 K": [831, 633, 436, 250]}, "c": {"300 K": [565, 368, 184, 78], "600 K": [703, 506, 313, 156], "900 K": [787, 589, 393, 212]}}, "conductivity_over_relaxation_time_1e18_per_ohm_m_s": {"300 K": [0.026, 0.26, 2.3, 14], "600 K": [0.014, 0.14, 1.4, 10], "900 K": [0.009, 0.09, 0.89, 7.7]}, "conductivity_over_relaxation_time_by_axis_1e18_per_ohm_m_s": {"a": {"300 K": [0.0053, 0.053, 0.52, 4.3], "600 K": [0.0042, 0.042, 0.42, 3.8], "900 K": [0.0035, 0.035, 0.34, 3.3]}, "b": {"300 K": [0.0067, 0.067, 0.68, 5.9], "600 K": [0.0051, 0.051, 0.5, 4.4], "900 K": [0.0038, 0.038, 0.38, 3.5]}, "c": {"300 K": [0.066, 0.65, 5.8, 30], "600 K": [0.033, 0.33, 3.1, 22], "900 K": [0.02, 0.2, 1.9, 16]}}, "fermi_level_below_the_valence_band_top_eV": {"300 K": [-0.11, -0.05, 0.02, 0.12], "600 K": [-0.3, -0.19, -0.06, 0.07], "900 K": [-0.54, -0.36, -0.18, 0.01]}, "conductivity_mass_in_electron_masses": {"300 K": [1.1, 1.1, 1.2, 2.1], "600 K": [2.0, 2.0, 2.1, 2.8], "900 K": [3.1, 3.1, 3.2, 3.7]}, "seebeck_mass_in_electron_masses": {"300 K": [1.8, 1.9, 1.9, 3.1], "600 K": [2.8, 2.8, 2.9, 3.6], "900 K": [3.6, 3.6, 3.7, 4.0]}, "highest_power_factor_over_relaxation_time_1e10_W_per_m_K2_s": {"300 K": 10, "600 K": 29, "900 K": 39}, "doping_at_that_power_factor_per_cm3": {"300 K": 1e+21, "600 K": 1e+21, "900 K": 1e+21}, "seebeck_coefficient_at_that_power_factor_microvolt_per_K": {"300 K": 87, "600 K": 168, "900 K": 225}, "with_a_coefficient_of_at_least_100_microvolt_per_K": {"highest_power_factor_over_relaxation_time_1e10_W_per_m_K2_s": {"300 K": 9.0}, "doping_at_that_power_factor_per_cm3": {"300 K": 5e+20}, "seebeck_coefficient_at_that_power_factor_microvolt_per_K": {"300 K": 101}}, "gap_of_these_bands_eV": 1.98}, "ground_state": {"method": "r²SCAN", "program": "dft", "energy_above_hull_meV_per_atom": 0, "magnetic_order": "none"}, "notes_on_the_results": {"notes": ["The bands have a gap of 1.98 eV, against a gap of 1.98 eV without spin–orbit coupling.", "Within 0.3 eV of their top, the valence bands have maxima at Γ (one valley), at the zone-boundary point k = (0, 0, 0.5) (one valley, shared by 2 bands, 0.15 eV lower) and at Γ (one valley, 0.22 eV lower). Here k is in the reciprocal axes of the conventional cell. Valleys with a barrier of under 15 meV between them count as one.", "The highest power factor is sought among the dopings of 10¹⁷ to 10²¹ per cm³ that give the coefficient the carriers' own sign, and leave the Fermi level within 0.5 eV of the gap. At 300, 600 and 900 K it is still rising at one of those limits. At 300 K its coefficient is under 100 μV/K in size, so the carriers' own conduction of heat would leave a poor thermoelectric.", "The remaining notes are on the crystal's structure and ground state.", "An estimate puts this formula's other structure higher. It rests on a stored DFT result in the DFT code's r²SCAN+rVV10, shifted by a fit to the scale of the DFT code's r²SCAN. Only the shift depends on a structure that a learned potential relaxed."], "on_the_method": {"known_error": "In our only tests with gaps over 1 eV in r²SCAN, on three oxides and TiCoSb, whose gaps reach 2.2 eV, it fell short of all 14 measured coefficients, typically by a third."}}, "run_times": {"this_property": ["r²SCAN+SOC single point with band energies, 4 runs (12 atoms, 72 k-points): from 11 s (bands at 4 k-points) to 19 s (bands at 71 k-points) on 16 vCPUs (AMD EPYC), summing to 61 s.", "BoltzTraP2, band interpolation and Boltzmann transport (12 atoms, 16 bands, 138 irreducible k-points): 14 s on 4 vCPUs (AMD EPYC).", "BoltzTraP2, band interpolation and search for valleys (12 atoms, 16 bands, 138 irreducible k-points): 12 s on 4 vCPUs (AMD EPYC).", "Together these used 18 vCPU-minutes."]}}